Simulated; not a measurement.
{"formula": "K5AuP2", "space_group": "P6_3/mmc", "property": "Mössbauer parameters", "of": {"nucleus": "197Au"}, "method": {"name": "r²SCAN+rVV10", "program": "dft", "known_error": "Those of linear gold(I) were 11 to 38% too small, and those of square-planar gold(III) up to 1.9 mm/s off, most of all where the measured one is near zero."}, "notes": ["Spin–orbit coupling is left out, which can move the gradients at and beside Au. In our tests it moved some heavy elements' by next to nothing, and Bi's in Bi₂Se₃ by over half.", "The line was fitted to shifts from −1.47 to +2.45 mm/s, so one outside that range may be further off."], "caution": "The crystal's structure or ground state is in some doubt; see the notes after the results.", "values": {"sites": {"Au": {"isomer_shift_mm_per_s": null, "quadrupole_splitting_mm_per_s": -6.77, "Vzz_1e21_V_per_m2": -63.8, "asymmetry": 0, "Vzz_axis": "along c (towards a neighbouring P)"}}}, "structure": {"cell": {"a": 5.597, "c": 18.645}, "sites": [["K", "2c", "1/3", "2/3", 0.25], ["K", "4e", 0, 0, 0.1466], ["K", "4f", "1/3", "2/3", 0.049], ["Au", "2d", "1/3", "2/3", 0.75], ["P", "4f", "1/3", "2/3", 0.6221]], "relaxed_in": "r²SCAN+rVV10", "starting_structure": "a measured one from the Crystallography Open Database"}, "ground_state": {"method": "r²SCAN+rVV10", "program": "dft", "energy_above_hull_meV_per_atom": 0, "magnetic_order": "none"}, "notes_on_the_results": {"notes": ["The parameters are for atoms at rest. Velocities are for the γ ray of 77.3 keV. The splitting has the sign of eQVzz, for the ground level's tabulated quadrupole moment Q of +547 mb (Stone, IAEA, INDC(NDS)-0833, 2021).", "At Au the isomer shift comes out as +4.73 mm/s.", "By Löwdin's projections in the DFT code, Au's d orbitals hold 9.71 electrons, and dxy + dx²−y² − (dxz + dyz)/2 − dz² is +0.22, with z along the axis of Vzz. These counts move charge from anions to cations, so they compare only between sites with like neighbours, and to about 0.03 electron. A positive imbalance makes Vzz more positive, but uneven p orbitals, which aren't counted, often outweigh it.", "The isomer shift is against a source in Pt, from the density at the nucleus by a straight line that is fitted to the measured shifts of 12 sites. It misses those by nearly a fifth of their range, so the shift isn't given as a value.", "The remaining notes are on the crystal's structure and ground state.", "At its size, the gap in r²SCAN+rVV10 is typically 20 to 40% too narrow, by our tests, and can be under half the real one."]}, "run_times": {"this_property": ["r²SCAN+rVV10 single point with electric field gradients (16 atoms, 98 k-points): 16 s on 4 vCPUs (Intel Xeon).", "r²SCAN+rVV10 single point (16 atoms, 98 k-points): 41 s on 4 vCPUs (AMD EPYC).", "Together these used 3.8 vCPU-minutes."]}}